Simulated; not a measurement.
{"material": "amorphous SiO₂/largely crystalline HfO₂ with an oxide layer of 50% Mg and 50% V, at 3.6×10¹⁴ cations/cm²", "family": "thinner and thicker dipole layers between amorphous silica and largely crystalline hafnia", "design": {"dopant": "V", "codopant": "Mg", "share": 50, "cations": 4}, "added_cations_1e14_per_cm2": {"Mg": 1.81, "V": 1.81}, "method": "Learned potentials made this structure. NEP89 quenched the two films, and PET-MAD relaxed them, and then, with every mass set to 25 u, melted the middle of the stack at 5000 K, held it at 3200 K for 4.5 ps, cooled it to 1400 K in 9 ps and then to 100 K, and relaxed it. r²SCAN at 500 eV (PAW, Γ point, dipole correction) then relaxed it for up to 12 steps, towards 0.12 eV/Å. Atoms tagged 0 stayed where the potentials put them, and those tagged 2 moved as one body. The undoped stacks' and crystalline oxides' values were calculated beforehand in the DFT code, with the same PAW files. A threshold shift is the vacuum step of a blank, which is the same stack with a layer of HfO₂, less this stack's. The blank's layer has as many cations as this one. What HSE06 adds to the blank is taken from a blank with eight. No cell was tested for whether bonds still join the silica to the hafnia.", "check_against_measurements": "At this dose the method failed its check. With La, Al and Y, mean shifts from the blank were 0.165 V off, where predicting no shift gives 0.166, though the three came out in the measured order. From the stack with no layer, which wasn't the check's zero, they were 0.05 V off. The measured values were interpolated or scaled from other doses, and the other elements and quantities are unchecked at this one. Measured with Mg alone, in other stacks: −0.2 V (Ritzenthaler et al., ICICDT 2015) and −0.5 V (Sato et al., VLSI Symposium 2008), both at unknown doses. No measured shift was compared for V.", "limits": "There is no silicon channel, gate metal or fixed charge, and the layer was put at the interface by hand. The potentials have no explicit long-range electrostatics. PET-MAD's energies favour large dipoles more than r²SCAN's do, so it probably exaggerates differences between layers. The slab's free faces can set its gap. The melt's height is fixed by an assumed volume for each oxide, which the added thickness mostly repeats.", "note": "This is one small glass. Its step scatters from glass to glass by 0.6 to 1.2 V, depending on the layer, so only the mean of many is a prediction. A state's shares are as the DFT code divides it among the atoms, and another division would give other shares.", "zero_of_the_shifts": "The blank only adds HfO₂ to HfO₂, which should shift nothing, yet its vacuum step lies 0.21 ± 0.05 V from that of the stack with no layer, for an unknown cause. So the zero of these shifts is unsure by about that much, and those from the blank were mostly more negative than the measured ones. This layer's mean shift is negative from the blank and positive from the stack with no layer, so the calculation doesn't show which way it moves a threshold.", "threshold_shift_of_all_cells_V": {"mean": -0.188, "standard_error": 0.069, "cells": 125, "mean_from_the_stack_with_no_layer": 0.022}, "r2SCAN": {"vacuum_step_hafnia_less_silica_eV": -2.237, "slab_gap_eV": 2.084, "highest_filled_state_shares": {"Si": 0.04, "O": 0.94, "Hf": 0.0, "V": 0.0, "Mg": 0.02}, "lowest_empty_state_shares": {"Si": 0.01, "O": 0.28, "Hf": 0.02, "V": 0.68, "Mg": 0.01}, "threshold_shift_V": 1.225, "largest_force_left_eV_per_angstrom": 0.12, "dopants": {"Mg": {"effective_coordination_number": 3.45, "oxygen_bond_angstrom": 1.926, "share_of_its_oxygens_on_Si": 0.83, "share_of_its_oxygens_on_Hf": 0.33}, "V": {"effective_coordination_number": 3.47, "oxygen_bond_angstrom": 1.683, "share_of_its_oxygens_on_Si": 0.5, "share_of_its_oxygens_on_Hf": 0.38}}, "Si_O_Si_bridges": 41, "oxygens_on_one_Si": 14, "O_O_bonds": 0}, "structure_from_the_learned_potentials": {"cell_angstrom": [10.5, 10.5, 28.0], "elements": "Si O Si Si Si O O O O Si O O Si O O O O O Si O O Si O O Si Si O Si O Si O O O O Si O O Si O Si O O O Si Si O Si Si Si O Si O O O Si O O O O O O O O Si O O O O O Si O O Hf O Hf O O O O O O Hf O O O Hf Hf O Hf O O Hf Hf Hf O O Hf O Hf O O Hf Hf Hf O Hf O O O Hf O O Hf Hf Hf O O O O O O Hf O O Hf O O O O O O O O O O Hf O O Hf Hf O O O O V O Mg Mg O O O O O O V", "tags": "00001001110001000001110011011001110110111000011011000011100110111100100022121212221221212222211121112112212222112212212112211122222111111211111111111111111", "positions_angstrom": [[8.664, 9.329, 6.464], [10.185, 8.838, 6.404], [7.684, 6.596, 6.318], [7.259, 2.282, 8.743], [4.361, 0.165, 15.634], [2.057, 10.131, 6.386], [5.978, 1.662, 7.95], [6.972, 6.26, 12.462], [3.629, 0.106, 12.51], [2.789, 2.362, 9.347], [9.453, 3.037, 5.471], [3.985, 9.291, 7.861], [4.941, 5.082, 6.491], [6.978, 0.662, 12.357], [10.035, 4.465, 7.72], [1.264, 8.725, 8.449], [8.048, 9.364, 7.985], [1.68, 3.224, 8.517], [7.469, 8.053, 8.784], [2.302, 1.8, 10.795], [3.3, 7.569, 9.701], [9.234, 8.888, 14.405], [6.226, 5.941, 5.974], [8.746, 0.332, 5.854], [5.238, 4.434, 9.45], [5.273, 6.343, 12.065], [8.416, 2.32, 7.628], [7.884, 1.829, 11.832], [4.084, 3.305, 9.674], [5.539, 1.998, 6.404], [4.389, 0.881, 6.134], [9.336, 6.1, 11.603], [0.883, 7.371, 10.711], [7.871, 1.744, 10.162], [3.386, 0.126, 7.175], [1.049, 0.446, 12.723], [0.497, 4.818, 10.156], [2.026, 5.938, 6.338], [7.864, 7.94, 10.392], [2.282, 0.44, 11.68], [6.69, 3.753, 9.236], [6.88, 1.986, 5.481], [7.811, 8.13, 5.716], [4.512, 8.522, 9.162], [0.859, 4.606, 8.634], [7.278, 3.307, 12.405], [10.318, 1.081, 13.564], [1.22, 8.806, 6.828], [0.396, 5.955, 11.265], [5.261, 5.532, 10.663], [9.922, 4.499, 6.091], [8.8, 5.603, 5.695], [1.813, 5.718, 7.939], [5.887, 7.891, 8.643], [8.237, 7.254, 11.816], [1.354, 5.43, 12.457], [2.44, 7.351, 14.056], [4.932, 5.23, 8.094], [3.539, 5.602, 5.872], [1.993, 9.652, 10.746], [9.407, 1.887, 12.468], [0.9, 5.006, 5.574], [4.922, 9.675, 10.152], [1.866, 8.327, 9.869], [5.394, 3.39, 16.92], [4.959, 7.883, 12.272], [4.967, 3.49, 6.18], [1.839, 7.519, 6.085], [8.723, 8.253, 12.956], [8.409, 1.913, 6.057], [7.998, 6.759, 7.932], [3.024, 1.074, 8.418], [6.009, 5.133, 21.003], [7.121, 3.383, 20.713], [4.014, 10.473, 18.545], [9.842, 10.38, 20.515], [0.245, 3.673, 16.783], [7.451, 1.634, 22.527], [3.104, 6.759, 16.614], [4.642, 1.63, 22.479], [9.841, 3.376, 20.511], [3.345, 10.38, 22.102], [0.231, 8.451, 14.841], [1.873, 10.379, 20.71], [7.122, 10.385, 20.714], [1.82, 8.382, 16.118], [0.757, 1.63, 20.992], [3.213, 5.216, 18.605], [0.759, 8.63, 20.995], [2.2, 8.631, 22.525], [2.2, 1.633, 22.518], [8.597, 3.38, 22.1], [0.759, 5.129, 20.993], [9.58, 3.601, 18.317], [7.978, 0.214, 17.385], [3.0, 1.615, 18.991], [6.01, 8.634, 21.002], [3.212, 0.817, 16.577], [9.883, 6.918, 18.441], [7.908, 3.061, 17.309], [4.593, 10.383, 20.519], [4.343, 7.001, 18.289], [1.85, 5.15, 17.075], [8.596, 10.382, 22.102], [7.453, 5.131, 22.529], [1.3, 1.788, 16.659], [9.894, 1.631, 22.472], [4.643, 5.132, 22.478], [1.871, 6.88, 20.711], [6.006, 1.633, 21.002], [5.37, 10.097, 16.886], [4.283, 5.475, 13.059], [3.345, 6.879, 22.103], [3.343, 3.38, 22.102], [9.796, 10.193, 18.307], [9.84, 6.879, 20.511], [4.643, 8.63, 22.475], [3.109, 8.75, 18.068], [2.2, 5.13, 22.524], [9.297, 10.49, 14.197], [5.631, 1.551, 18.738], [8.599, 6.881, 22.103], [7.453, 8.637, 22.529], [10.497, 1.67, 18.501], [4.09, 3.313, 18.481], [2.663, 3.284, 17.029], [4.592, 6.881, 20.518], [9.895, 5.128, 22.468], [4.592, 3.38, 20.52], [1.872, 3.382, 20.707], [9.895, 8.626, 22.471], [8.517, 5.445, 17.985], [0.455, 8.624, 18.954], [5.678, 8.62, 18.901], [5.742, 5.101, 18.855], [6.969, 8.728, 17.14], [0.492, 5.136, 18.877], [7.121, 6.884, 20.719], [6.525, 1.618, 16.905], [6.737, 4.928, 17.08], [0.744, 10.203, 16.892], [6.772, 4.728, 14.99], [9.119, 4.693, 13.878], [0.592, 6.86, 16.863], [7.595, 4.65, 13.496], [3.599, 9.376, 15.039], [3.521, 8.776, 13.202], [5.449, 10.296, 11.773], [5.468, 1.214, 15.13], [8.529, 8.417, 18.322], [8.068, 8.516, 15.486], [2.194, 4.853, 14.961], [0.544, 1.804, 14.84], [5.98, 6.901, 16.943], [2.6, 5.733, 13.644]]}, "structure_after_r2SCAN": {"cell_angstrom": [10.5, 10.5, 28.0], "elements": "Si O Si Si Si O O O O Si O O Si O O O O O Si O O Si O O Si Si O Si O Si O O O O Si O O Si O Si O O O Si Si O Si Si Si O Si O O O Si O O O O O O O O Si O O O O O Si O O Hf O Hf O O O O O O Hf O O O Hf Hf O Hf O O Hf Hf Hf O O Hf O Hf O O Hf Hf Hf O Hf O O O Hf O O Hf Hf Hf O O O O O O Hf O O Hf O O O O O O O O O O Hf O O Hf Hf O O O O V O Mg Mg O O O O O O V", "tags": "00001001110001000001110011011001110110111000011011000011100110111100100022121212221221212222211121112112212222112212212112211122222111111211111111111111111", "positions_angstrom": [[8.664, 9.329, 6.464], [10.185, 8.838, 6.404], [7.684, 6.596, 6.318], [7.259, 2.282, 8.743], [4.068, 0.02, 15.438], [2.057, 10.131, 6.386], [5.978, 1.662, 7.95], [6.897, 6.225, 12.425], [3.535, 0.106, 12.554], [2.772, 2.351, 9.347], [9.453, 3.037, 5.471], [3.985, 9.291, 7.861], [4.941, 5.082, 6.491], [6.92, 0.616, 12.338], [10.035, 4.465, 7.72], [1.264, 8.725, 8.449], [8.048, 9.364, 7.985], [1.68, 3.224, 8.517], [7.469, 8.053, 8.784], [2.242, 1.747, 10.768], [3.303, 7.537, 9.664], [9.04, 8.863, 14.339], [6.226, 5.941, 5.974], [8.746, 0.332, 5.854], [5.217, 4.414, 9.442], [5.188, 6.304, 12.057], [8.416, 2.32, 7.628], [7.813, 1.781, 11.798], [4.069, 3.282, 9.687], [5.539, 1.998, 6.404], [4.389, 0.881, 6.134], [9.305, 6.095, 11.682], [0.864, 7.293, 10.66], [7.85, 1.702, 10.143], [3.386, 0.126, 7.175], [0.92, 0.37, 12.648], [0.35, 4.78, 10.113], [2.026, 5.938, 6.338], [7.859, 7.905, 10.37], [2.212, 0.409, 11.677], [6.682, 3.744, 9.254], [6.88, 1.986, 5.481], [7.811, 8.13, 5.716], [4.512, 8.522, 9.162], [0.859, 4.606, 8.634], [7.176, 3.26, 12.337], [10.209, 1.016, 13.507], [1.22, 8.806, 6.828], [0.331, 5.901, 11.23], [5.203, 5.513, 10.65], [9.922, 4.499, 6.091], [8.8, 5.603, 5.695], [1.813, 5.718, 7.939], [5.887, 7.891, 8.643], [8.159, 7.215, 11.792], [1.327, 5.272, 12.336], [2.238, 7.204, 13.911], [4.932, 5.23, 8.094], [3.539, 5.602, 5.872], [2.015, 9.517, 10.847], [9.324, 1.867, 12.438], [0.9, 5.006, 5.574], [4.888, 9.643, 10.199], [1.862, 8.267, 9.852], [5.07, 3.25, 16.75], [4.838, 7.836, 12.279], [4.967, 3.49, 6.18], [1.839, 7.519, 6.085], [8.533, 8.28, 12.895], [8.409, 1.913, 6.057], [7.998, 6.759, 7.932], [3.024, 1.074, 8.418], [5.562, 4.986, 20.848], [6.673, 3.236, 20.557], [3.659, 10.321, 18.354], [9.395, 10.233, 20.36], [-0.061, 3.498, 16.681], [7.004, 1.487, 22.371], [2.82, 6.606, 16.473], [4.195, 1.483, 22.323], [9.394, 3.229, 20.355], [2.897, 10.233, 21.946], [0.021, 8.356, 14.723], [1.425, 10.232, 20.554], [6.675, 10.238, 20.558], [1.571, 8.253, 16.012], [0.31, 1.483, 20.836], [2.834, 5.067, 18.466], [0.312, 8.483, 20.839], [1.753, 8.484, 22.369], [1.752, 1.486, 22.362], [8.149, 3.233, 21.944], [0.312, 4.982, 20.838], [9.227, 3.451, 18.167], [7.624, 0.084, 17.273], [2.579, 1.457, 18.742], [5.562, 8.487, 20.846], [2.946, 0.687, 16.399], [9.528, 6.772, 18.274], [7.566, 2.912, 17.153], [4.146, 10.236, 20.363], [4.022, 6.825, 18.131], [1.511, 5.01, 16.922], [8.149, 10.235, 21.946], [7.006, 4.984, 22.373], [1.05, 1.641, 16.633], [9.447, 1.484, 22.316], [4.196, 4.984, 22.322], [1.424, 6.733, 20.555], [5.559, 1.486, 20.847], [5.052, 9.951, 16.716], [4.224, 5.406, 13.049], [2.898, 6.732, 21.947], [2.895, 3.233, 21.946], [9.443, 10.056, 18.163], [9.392, 6.732, 20.356], [4.196, 8.483, 22.319], [2.739, 8.61, 17.899], [1.752, 4.983, 22.368], [9.156, 10.463, 14.162], [5.243, 1.41, 18.578], [8.152, 6.733, 21.947], [7.006, 8.489, 22.373], [10.137, 1.524, 18.433], [3.749, 3.173, 18.303], [2.38, 3.172, 16.846], [4.144, 6.734, 20.363], [9.447, 4.981, 22.312], [4.144, 3.233, 20.364], [1.424, 3.235, 20.551], [9.448, 8.478, 22.315], [8.168, 5.293, 17.823], [0.074, 8.472, 18.808], [5.284, 8.486, 18.743], [5.346, 4.976, 18.688], [6.648, 8.592, 16.981], [0.107, 4.998, 18.732], [6.674, 6.737, 20.563], [6.189, 1.476, 16.746], [6.411, 4.786, 16.918], [0.439, 10.083, 16.803], [6.58, 4.653, 14.862], [8.99, 4.583, 13.881], [0.292, 6.733, 16.733], [7.488, 4.592, 13.416], [3.291, 9.217, 14.894], [3.244, 8.678, 13.009], [5.364, 10.229, 11.86], [5.208, 1.04, 14.941], [8.159, 8.267, 18.195], [7.857, 8.467, 15.397], [2.008, 4.716, 14.855], [0.442, 1.713, 14.775], [5.675, 6.764, 16.791], [2.507, 5.595, 13.568]]}, "run_times": ["melt and quench of 2 cells with the learned potential PET-MAD, 64 runs (155 atoms): 1,816 to 5,618 s each on 4 vCPUs (AMD EPYC, Intel Xeon).", "r²SCAN relaxation, 128 runs (155 atoms): 90 to 798 s each on 16 vCPUs (AMD EPYC, Intel Xeon).", "HSE06 single point, 4 runs (155 atoms): 434 to 780 s each on 16 vCPUs (AMD EPYC)."]}